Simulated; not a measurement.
{"formula": "S", "space_group": "R-3", "property": "sound speeds, the Debye temperature, and rough estimates of the thermal conductivity", "method": {"name": "Christoffel's equation for sound, starting from the crystal as relaxed in BLYP", "program": "dft", "in_general": "The elastic constants, from strained cells in the ground state's own method, give the speeds and the Debye temperature. Cahill's model gives the conductivity of a glass, and Slack's formula a rough one for the crystal, with no scattering calculated and the anharmonicity guessed from Poisson's ratio. In our test on 51 measured crystals, with r²SCAN's elastic constants, Slack's was typically off by a factor of 2.6, either way. The ground state's own program gives the stresses. Our own scripts fit the elastic constants to them, and apply the published formulas."}, "caution": "Some of these results are doubtful; see the notes after them.", "structure": {"cell": {"a": 19.113, "c": 9.107}, "sites": [["S", "18f", 0.0081, 0.1037, 0.0492]], "relaxed_in": "BLYP", "starting_structure": "a measured one from the Crystallography Open Database"}, "values": {"longitudinal_sound_speed_of_a_polycrystal_in_km/s": null, "shear_sound_speed_of_a_polycrystal_in_km/s": null, "Debye_mean_of_the_sound_speeds_in_km/s": null, "highest_sound_speed_in_any_direction_in_km/s": null, "lowest_sound_speed_in_any_direction_in_km/s": null, "acoustic_impedance_of_a_polycrystal_in_MRayl": null, "Debye_temperature_from_the_elastic_constants_in_K": null, "least_lattice_thermal_conductivity_at_300_K_by_Cahill's_model_in_W/(m_K)": null, "lattice_thermal_conductivity_at_300_K_by_Slack's_formula_in_W/(m_K)": null}, "notes_on_the_results": {"notes": ["Sound, from the elastic constants by the DFT code's BLYP: there are no speeds to give.", "Elastic constants in GPa (atoms relaxed under strains of about 1%, x along a and y in the plane of a and b): C₁₁ = 0.0, C₁₂ = 0.0, C₁₃ = 0.0, C₃₃ = 0.0, C₄₄ = 0.0, C₁₄ = 0.0, C₁₅ = 0.0.", "No moduli are given, since the strain ε₆ costs too little to tell whether the crystal is mechanically stable."], "on_the_method": {"caveats": ["Its layers, chains or molecules are all but unbound in this functional, so its volume probably depends on where the relaxation stopped."]}}, "run_times": {"this_calculation": ["BLYP relaxation in a fixed cell for the elastic constants, 4 runs (6 atoms, 28 k-points): from 8 s to 30 s (both of those: 6 steps) on 16 vCPUs, summing to 68 s.", "BLYP relaxation in a fixed cell for the elastic constants (6 atoms, 28 k-points, 1 step): 8 s on 4 vCPUs (Intel Xeon).", "Together these used 19 vCPU-minutes."]}}